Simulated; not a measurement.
{"formula": "Sc4TiIn3", "space_group": "I4/mmm", "property": "Bader charges", "method": {"name": "r²SCAN, with Bader's analysis of the density", "program": "our DFT code", "known_error": "In our tests on over 100 crystals, our DFT code's and VASP's mean charges of an element differed by 0.01 e in the median, and by about 0.3 e at most, in perchlorates, where our DFT code's match a calculation with all the electrons."}, "notes": ["Sites are numbered by element in the order of the structure's list, and are given only where an element's atoms differ by 0.05 e or more.", "A Bader charge is not an oxidation state: in a salt it's usually smaller, and in an alloy it also counts how the atoms share the space.", "Our own script averages the atoms' charges, and gives any maximum of the density on a bond between two like atoms of a non-metal or metalloid to those atoms.", "Electrons between the atoms, as in an electride, count as an atom's unless the density has a maximum there.", "The remaining notes are on the crystal's structure and ground state.", "r²SCAN can give a metal moments that are too large, or that the real one lacks, and can choose the wrong order."], "caution": "The crystal's structure or ground state is in some doubt; see the notes after the results.", "values": {"mean_charges_e": {"Sc": 1.29, "Ti": -0.21, "In": -1.65}, "charges_of_unlike_sites_e": {"In1": -1.95, "In2": -1.5}, "mean_basin_volumes_Å3": {"Sc": 13.6, "Ti": 22.8, "In": 33.1}}, "structure": {"cell": {"a": 4.95, "c": 14.412}, "sites": [["Sc", "8g", 0, 0.5, 0.1247], ["Ti", "2a", 0, 0, 0], ["In", "2b", 0, 0, 0.5], ["In", "4e", 0, 0, 0.2438]], "relaxed_in": "r²SCAN", "starting_structure": "a calculated one from the Alexandria database"}, "ground_state": {"method": "r²SCAN", "program": "our DFT code", "energy_above_hull_meV_per_atom": 6, "magnetic_order": "antiferromagnetic", "kind_of_order_is_decided_in_this_method": false}, "notes_on_the_results": {"notes": ["The remaining notes are on the crystal's structure and ground state.", "The magnetic order is undecided, since the lowest states are too close to rank with confidence."]}, "run_times": {"this_property": ["Our DFT code, r²SCAN single point with Bader charges (16 atoms, 256 k-points, spin-polarised): 33 s on 16 vCPUs (AMD EPYC)."]}}